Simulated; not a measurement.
{"formula": "Zr6FeGa2", "space_group": "P-62m", "property": "surface energy and work function", "of": {"face": "(0 0 0 1)", "terminations": ["Zr3Fe, with Zr3Ga2 at 1.68 Å beneath it as cut", "Zr3Ga2, with Zr3Fe at 1.68 Å beneath it as cut"]}, "method": {"name": "r²SCAN on a slab", "program": "dft", "known_error": "In our r²SCAN tests on four faces of Fe and Ni, work functions were 0.25 to 1.0 eV too low, and Fe's mean surface energy matched measurement; other magnets' are untested."}, "notes": ["The slab was started in the crystal's magnetic order, and no other was tried at the face.", "The surface stress is rough: in our test on one face of a metal, it went from 0.8 to 1.9 N/m with the mesh and the thickness.", "The moments are sizes, for each element's outermost atoms, however deep those lie. Each is within a sphere whose radius is about 0.4 of its atom's shortest bond, so a change in that bond at the face changes the value by that alone.", "The cut breaks 28.2 Zr–Zr (3.20 to 3.36 Å), 11.3 Zr–Ga (2.92 Å) and 5.6 Zr–Fe (2.58 to 2.59 Å) bonds per nm², for the two new faces together.", "The slab's two sides differ, so its energy and stress are their means, and any pair of numbers is in the order of the terminations.", "The slab is bare and stoichiometric. A learned potential (PET-OMat) chose its cut and starting positions, from which r²SCAN relaxed it, with its middle held. A reconstruction may have been missed, and no other thickness was tried.", "The remaining notes are on the crystal's structure and ground state.", "r²SCAN puts the magnetic metals Cr, Fe and Co too low in energy beside many of their compounds, so one that has been made can seem unstable, most of all where that element is among its competing phases.", "r²SCAN can give a metal moments that are too large, or that the real one lacks, and can choose the wrong order."], "values": {"mean_surface_energy_J_per_m2": 1.73, "work_function_eV": [3.2, 3.42], "mean_tensile_surface_stress_averaged_over_directions_N_per_m": 1.8, "outer_atoms_move_out_from_slab_middle_A": [{"Zr": -0.15, "Fe": 0.0}, {"Zr": -0.07, "Ga": -0.23}], "moment_within_spheres_of_topmost_atoms_μB": [{"Fe": 2.45}, {"Fe": 0.63}], "their_moment_within_spheres_in_the_crystal_μB": [{"Fe": 1.37}, {"Fe": 1.37}]}, "structure": {"cell": {"a": 7.844, "c": 3.363}, "sites": [["Zr", "3f", 0.4021, 0, 0], ["Zr", "3g", 0.7501, 0, 0.5], ["Fe", "1a", 0, 0, 0], ["Ga", "2d", "1/3", "2/3", 0.5]], "relaxed_in": "r²SCAN", "starting_structure": "a calculated one from the Materials Project", "slab": {"atoms": 72, "thickness_A": 13.5, "surface_cell": {"a": 7.84, "b": 13.6, "gamma": 90.0}}}, "ground_state": {"method": "r²SCAN", "program": "dft", "energy_above_hull_meV_per_atom": 40, "magnetic_order": "antiferromagnetic"}, "notes_on_the_results": {"notes": ["Another cut of this face gives 1.85 J/m²."]}, "run_times": {"this_property": ["The learned potential PET-OMat, first guess at the structure, which DFT may not use (18 atoms): 8 s on 4 vCPUs (Intel Xeon).", "The learned potential PET-OMat, screening and relaxations of candidate slabs, 4 runs: from 29 s (at most 96 atoms, 1 face) to 89 s (at most 96 atoms, 7 faces) on 16 vCPUs, summing to 3.6 min.", "r²SCAN relaxation in a fixed cell, 4 runs (spin-polarised, cell with vacuum): from 1.9 min (18 atoms, 55 k-points, 5 steps) to 12 min (72 atoms, 15 k-points, 7 steps) on 16 vCPUs (AMD EPYC), summing to 25 min.", "r²SCAN single point, 5 runs (spin-polarised): from 1.7 min (18 atoms, 595 k-points) to 4.9 min (36 atoms, 68 k-points, cell with vacuum) on 16 vCPUs (AMD EPYC), summing to 13 min.", "r²SCAN single point, 2 runs (72 atoms, 28 k-points, spin-polarised, cell with vacuum): 5.0 to 7.4 min each on 32 vCPUs (AMD EPYC).", "Together these used 18 vCPU-hours.", "These runs were for 4 cuts of its faces together."]}}